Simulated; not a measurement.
{"formula": "GaAl7N8", "space_group": "Cm", "property": "a dopant's or impurity's charge states, levels and formation energy", "of": {"defect": "As on Ga's site"}, "series": ["Guests on Ga's site in GaAl7N8 (Cm)", "As on Ga's site in different crystals"], "results": {"r²SCAN": {"method": {"name": "r²SCAN supercell at one k-point, searched from several starting structures in PBEsol, corrected for its size, and set against HSE06's band edges, with the energies of the states that are stable or nearly so from a larger supercell of 128 atoms", "program": "VASP 6.6.1 for the supercells and the alignment of the band edges, and our DFT code for the host's permittivities, gap in HSE06 and competing phases, with our own scripts for the search, the relaxations and the size correction", "known_error": "As it's run here, against 16 measured levels of s and p elements on a site (12 in Si or Ge), this method was 0.09 eV off on average, or 7% of the gap (34% at worst), where guessing mid-gap is 31% off. That passed our mark. It gave no value for 2 more. The tests of the method as it's run here weren't blind: the calculation, and our rules for which values count, were refined after results on those cases had been seen, though nothing was fitted to them. Formation energies were checked only for 8 interstitial 3d metals in Si, and were 0.43 eV (16%) from measured ones on average, and mostly too low.", "formation_energies": "They are VASP's, all raised by 0.01 eV, which is our DFT code's difference from it on single points at a charge of +2, each with its own elements. That is because VASP's PAW files here are lighter."}, "values": {"host_band_gap_in_HSE06_eV": 5.23, "stable_charges": [2, 0, -1, -2], "transition_levels": [{"charges": "+2/0", "above_valence_band_eV": 3.25, "below_conduction_band_eV": 1.98}, {"charges": "0/-1", "above_valence_band_eV": 4.57, "below_conduction_band_eV": 0.66}, {"charges": "-1/-2", "above_valence_band_eV": 4.63, "below_conduction_band_eV": 0.6}], "formation_energy_with_fermi_level_at_valence_band_top_eV": {"+2": -1.34, "+1": 2.06, "0": 5.15, "-1": 9.72, "-2": 14.35, "-3": 19.96, "-4": 25.47}, "formation_energy_with_fermi_level_in_mid_gap_eV": 3.89, "growth_for_these_energies": {"favours_the_defect": "most", "chemical_potentials_from_elements_at_0_K_eV": {"As": -0.64, "Ga": -0.27}, "in_equilibrium_with": ["N₂ gas at 1000 K and 1 bar", "solid GaAs from the Materials Project", "solid GaN from the Materials Project"]}, "unpaired_electrons": {"+2": 0, "0": 0, "-1": 1, "-2": 0}, "capture_of_a_carrier": {"charge_before": 0, "captures": "hole", "zero_phonon_line_eV": 3.09, "relaxation_energy_eV": 1.38, "mean_phonon_energy_meV": 58, "huang_rhys_factor": 23.7, "classical_barrier_to_nonradiative_capture_eV": 0.54, "emission_peak_if_radiative_eV": 1.72, "emission_width_at_300_K_eV": 0.74}}, "bader_charges": {"method": "Bader's partition of r²SCAN's density in our DFT code, on VASP's structures and spins, in units of e. They are usually much smaller than formal charges.", "by_the_cell's_charge": {"+2": {"guest": 2.26, "atom_that_it_replaces": 1.65, "nearest_neighbours": [{"element": "N", "count": 4, "mean_charge": -2.06, "in_the_perfect_crystal": -2.29}]}, "0": {"guest": 1.3, "atom_that_it_replaces": 1.65, "nearest_neighbours": [{"element": "N", "count": 3, "mean_charge": -2.14, "in_the_perfect_crystal": -2.29}]}, "−1": {"guest": 0.71, "atom_that_it_replaces": 1.65, "nearest_neighbours": [{"element": "N", "count": 2, "mean_charge": -2.17, "in_the_perfect_crystal": -2.29}]}, "−2": {"guest": 0.16, "atom_that_it_replaces": 1.65, "nearest_neighbours": [{"element": "N", "count": 2, "mean_charge": -2.2, "in_the_perfect_crystal": -2.29}]}}}, "second_code": {"method": "Our DFT code repeated the stable states in r²SCAN as single points on VASP's structures and spins, with its own PAW files and its own energies of the elements. It then searched each for a lower electronic state, with the spin free and the atoms held. The structures, the band edges, any change in a larger supercell and any hydrogen-like estimate are taken from the first calculation, so those aren't checked.", "levels_above_valence_band": {"(+2/0)": {"VASP_eV": 3.25, "dft_eV": 3.25, "difference_as_percent_of_the_gap": 0.1}, "(0/−1)": {"VASP_eV": 4.57, "dft_eV": 4.57, "difference_as_percent_of_the_gap": 0.0}, "(−1/−2)": {"VASP_eV": 4.63, "dft_eV": 4.6, "difference_as_percent_of_the_gap": -0.5}}, "formation_energy_from_the_elements_in_mid_gap": {"VASP_eV": 3.51, "dft_eV": 3.52, "difference_as_percent": 0.3}, "search_by_charge": {"+2": "It found no state more than 0.05 eV lower.", "0": "It found no state more than 0.05 eV lower.", "−1": "It found no state more than 0.05 eV lower.", "−2": "It found no state more than 0.05 eV lower."}}, "g0w0": {"method": "Our DFT code ran G₀W₀ from r²SCAN, without spin–orbit coupling, on the host's own cell, with a k-mesh of 3×3×3, and on the defect's closed shells, with the supercell's 64 sites and one k-point. A closed shell's quasiparticle gives the level with the atoms held, and our own code corrects that for the cell's size, taking its charge as a point. VASP's energy of the relaxation that follows is added where an electron leaves, and subtracted where one arrives. A level that takes several electrons at once is the mean of its steps. These levels weren't converged in the cell's size or checked against measurements, and a d or f level can depend strongly on the functional from which G₀W₀ starts.", "host's_gap_eV": 5.96, "levels": {"(+2/0)": {"r²SCAN's_level_as_percent_of_HSE06's_gap": 62, "G₀W₀'s_level_above_its_valence_band_eV": 3.49, "as_percent_of_its_gap": 59, "steps": [{"from_charge": 2, "to_charge": 1, "G₀W₀'s_level_with_the_atoms_held_eV": 5.01, "r²SCAN's_relaxation_energy_in_the_first_supercell_eV": 1.2}, {"from_charge": 0, "to_charge": 1, "G₀W₀'s_level_with_the_atoms_held_eV": 1.67, "r²SCAN's_relaxation_energy_in_the_first_supercell_eV": 1.3, "change_in_a_larger_supercell_eV": 0.2}]}, "(0/−1)": {"r²SCAN's_level_as_percent_of_HSE06's_gap": 87, "G₀W₀'s_level_above_its_valence_band_eV": 4.96, "as_percent_of_its_gap": 83, "steps": [{"from_charge": 0, "to_charge": -1, "G₀W₀'s_level_with_the_atoms_held_eV": 6.31, "r²SCAN's_relaxation_energy_in_the_first_supercell_eV": 1.32, "change_in_a_larger_supercell_eV": -0.04}]}, "(−1/−2)": {"r²SCAN's_level_as_percent_of_HSE06's_gap": 89, "G₀W₀'s_level_above_its_valence_band_eV": 4.87, "as_percent_of_its_gap": 82, "steps": [{"from_charge": -2, "to_charge": -1, "G₀W₀'s_level_with_the_atoms_held_eV": 3.9, "r²SCAN's_relaxation_energy_in_the_first_supercell_eV": 0.89, "change_in_a_larger_supercell_eV": 0.08}]}}}}, "HSE06": {"method": {"name": "HSE06 supercell at one k-point, with the atoms relaxed from where r²SCAN left them after a search in PBEsol, and corrected for its size, with r²SCAN's changes of energy in a larger supercell of 128 atoms", "program": "Our DFT code, after the semilocal runs in VASP 6.6.1, with our own scripts for the search, the relaxations and the size correction", "known_error": "As it's run here, against 18 measured levels of s and p elements on a site (13 in Si or Ge), this method was 0.08 eV off on average, or 9% of the gap (36% at worst), and mostly too high, where guessing mid-gap is 32% off. That passed our mark. The tests of the method as it's run here weren't blind: the calculation, and our rules for which values count, were refined after results on those cases had been seen, though nothing was fitted to them."}, "values": {"host_band_gap_eV": 5.23, "stable_charges": [2, 0, -2], "further_charges_may_be_stable": true, "transition_levels": [{"charges": "+2/0", "above_valence_band_eV": 3.24, "below_conduction_band_eV": 1.99}, {"charges": "0/-2", "above_valence_band_eV": 4.53, "below_conduction_band_eV": 0.7}]}}, "DD-RSH-CAM": {"method": {"name": "DD-RSH-CAM supercell at one k-point, with the atoms relaxed from where r²SCAN left them after a search in PBEsol, and corrected for its size, with r²SCAN's changes of energy in a larger supercell of 128 atoms", "program": "Our DFT code, after the semilocal runs in VASP 6.6.1, with our own scripts for the search, the relaxations and the size correction", "known_error": "As it's run here, against 16 measured levels of s and p elements on a site (13 in Si or Ge), this method was 0.10 eV off on average, or 10% of the gap (42% at worst), and mostly too high, where guessing mid-gap is 31% off. That passed our mark. It gave no value for 2 more. The tests of the method as it's run here weren't blind: the calculation, and our rules for which values count, were refined after results on those cases had been seen, though nothing was fitted to them."}, "values": {"host_band_gap_eV": 5.99, "stable_charges": [2, 0, -2], "further_charges_may_be_stable": true, "transition_levels": [{"charges": "+2/0", "above_valence_band_eV": 3.9, "below_conduction_band_eV": 2.09}, {"charges": "0/-2", "above_valence_band_eV": 5.14, "below_conduction_band_eV": 0.85}]}}}, "agreement": "The functionals r²SCAN, HSE06 and DD-RSH-CAM agree that this defect can turn positive (a donor level) or negative (an acceptor level), but not on its charges: in r²SCAN it is stable at a charge of +2, 0, −1 and −2; in HSE06 and DD-RSH-CAM at +2, 0 and −2. A level counts here however deep it is, and needn't dope the crystal. Further charges may be stable in HSE06 and DD-RSH-CAM. Of the levels that can be compared, (+2/0) differs most: r²SCAN, HSE06 and DD-RSH-CAM put it 62%, 62% and 65% of the way up their gaps, and differ by 3% of the gap. These results aren't independent: the hybrids start from r²SCAN's structures and spins, or from each other's, and try no other charge, and r²SCAN takes HSE06's band edges.", "formation_energy_from_the_elements_in_mid_gap": {"about": "The guest comes from its element at 0 K, and any atom that it replaces returns to its own, so no compound limits their chemical potentials. The Fermi level is in the middle of HSE06's gap, and each method has its own lowest charge there. The elements have r²SCAN's structures and magnetic orders in each method, but for weak moments and moves worth under 0.05 eV, and any change that r²SCAN found in a larger supercell is added in each. Unless it's noted otherwise, the r²SCAN and rev-vdW-DF2 values are VASP's, shifted by our DFT code's difference from it on single points in r²SCAN. The HSE06 value comes from the same code and supercells as its levels, with no dispersion forces. The rev-vdW-DF2 value comes from single points in VASP on r²SCAN's structures and spins, at each charge within 0.5 eV of the lowest in r²SCAN. HSE06's and rev-vdW-DF2's formation energies haven't been checked against measurements.", "r²SCAN": {"program": "VASP, shifted towards our DFT code", "charge": 2, "energy_eV": 3.52}, "HSE06": {"program": "our DFT code", "charge": 2, "energy_eV": 3.45, "by_charge_with_fermi_level_at_valence_band_top_eV": {"+2": -1.78, "0": 4.71, "−2": 13.77}}, "rev-vdW-DF2": {"program": "VASP, shifted towards our DFT code", "charge": 2, "energy_eV": 3.51}, "agreement": {"on_the_sign": "they agree", "spread_eV": 0.07, "spread_as_percent_of_the_mean_size": 2}}, "explaining_quantities": {"about": "These are for the first supercell, and the charges that came out stable, except those whose energy is only an estimate. Each functional relaxes from the last one's structure, and stops once it's predicted to gain under 8 meV more (16 in r²SCAN, after its first step), so distances may be a few hundredths of an Å off its own minimum, or still the last one's. One k-point can split bonds that should be equal, by as much as 6% for a soft centre in a narrow gap, and so a splitting of that size doesn't show a real distortion. A guest's move off its site may be false too. Orbitals are Kohn–Sham ones at the supercell's one k-point, which misses the band edges, and count from that functional's own valence-band top with no correction for the cell's charge, so they aren't transition levels. The nearest atoms needn't all be bonded.", "host_band_edges_on_r²SCAN's_structure_with_the_mean_potentials_aligned": {"r²SCAN": {"valence_band_top_eV": 0.0, "conduction_band_bottom_eV": 4.48}, "HSE06": {"valence_band_top_eV": -0.63, "conduction_band_bottom_eV": 4.59}}, "host_static_permittivity_in_r²SCAN_principal_values": [8.0, 8.0, 9.3], "r²SCAN": {"moments_and_shares": "within VASP's atomic spheres", "nearest_atoms_of_the_replaced_atom_Å": {"N": [1.94, 1.94, 1.94, 1.95]}, "by_charge": {"+2": {"no_atom_moved_in_this_functional": true, "nearest_atoms_Å": {"N": [1.82, 1.82, 1.82, 1.83]}, "guest_off_its_site_Å": 0.0, "largest_move_of_a_host_atom_Å": 0.13, "the_cell's_moment_μB": 0, "highest_filled_orbital": {"eV": -0.29, "percent_on_the_guest": 0}, "lowest_empty_orbital": {"eV": 4.23, "percent_on_the_guest": 28}}, "0": {"nearest_atoms_Å": {"N": [1.93, 1.93, 1.93, 2.7]}, "guest_off_its_site_Å": 0.0, "largest_move_of_a_host_atom_Å": 0.74, "the_cell's_moment_μB": 0, "highest_filled_orbital": {"eV": 1.58, "percent_on_the_guest": 23}, "lowest_empty_orbital": {"eV": 4.81, "percent_on_the_guest": 32}}, "-1": {"nearest_atoms_Å": {"N": [1.95, 1.96, 2.46, 2.58]}, "guest_off_its_site_Å": 0.37, "largest_move_of_a_host_atom_Å": 0.7, "the_cell's_moment_μB": 1, "moment_on_the_guest_μB": 0.27, "highest_filled_orbital": {"eV": 2.77, "percent_on_the_guest": 45}, "lowest_empty_orbital": {"eV": 3.95, "percent_on_the_guest": 48}}, "-2": {"nearest_atoms_Å": {"N": [2.0, 2.01, 2.52], "Al": [2.6]}, "guest_off_its_site_Å": 0.54, "largest_move_of_a_host_atom_Å": 0.72, "the_cell's_moment_μB": 0, "highest_filled_orbital": {"eV": 2.82, "percent_on_the_guest": 46}, "lowest_empty_orbital": {"eV": 5.03, "percent_on_the_guest": 27}}}}, "HSE06": {"moments_and_shares": "Hirshfeld's and Voronoi's, in our DFT code", "nearest_atoms_of_the_replaced_atom_Å": {"N": [1.93, 1.93, 1.94, 1.95]}, "by_charge": {"+2": {"nearest_atoms_Å": {"N": [1.81, 1.81, 1.81, 1.82]}, "guest_off_its_site_Å": 0.01, "largest_move_of_a_host_atom_Å": 0.13, "the_cell's_moment_μB": 0, "highest_filled_orbital": {"eV": -0.3, "percent_on_the_guest": 0}, "lowest_empty_orbital": {"eV": 5.3, "percent_on_the_guest": 18}}, "0": {"nearest_atoms_Å": {"N": [1.91, 1.91, 1.91, 2.71]}, "guest_off_its_site_Å": 0.0, "largest_move_of_a_host_atom_Å": 0.76, "the_cell's_moment_μB": 0, "highest_filled_orbital": {"eV": 1.69, "percent_on_the_guest": 23}, "lowest_empty_orbital": {"eV": 5.66, "percent_on_the_guest": 23}}, "-2": {"nearest_atoms_Å": {"N": [1.98, 1.99, 2.52], "Al": [2.62]}, "guest_off_its_site_Å": 0.51, "largest_move_of_a_host_atom_Å": 0.72, "the_cell's_moment_μB": 0, "highest_filled_orbital": {"eV": 2.98, "percent_on_the_guest": 40}, "lowest_empty_orbital": {"eV": 5.78, "percent_on_the_guest": 22}}}}, "DD-RSH-CAM": {"moments_and_shares": "Hirshfeld's and Voronoi's, in our DFT code", "nearest_atoms_of_the_replaced_atom_Å": {"N": [1.93, 1.93, 1.94, 1.95]}, "by_charge": {"+2": {"nearest_atoms_Å": {"N": [1.81, 1.81, 1.81, 1.82]}, "guest_off_its_site_Å": 0.0, "largest_move_of_a_host_atom_Å": 0.14, "the_cell's_moment_μB": 0, "highest_filled_orbital": {"eV": -0.31, "percent_on_the_guest": 0}, "lowest_empty_orbital": {"eV": 6.36, "percent_on_the_guest": 14}}, "0": {"nearest_atoms_Å": {"N": [1.89, 1.9, 1.9, 2.74]}, "guest_off_its_site_Å": 0.02, "largest_move_of_a_host_atom_Å": 0.77, "the_cell's_moment_μB": 0, "highest_filled_orbital": {"eV": 1.81, "percent_on_the_guest": 25}, "lowest_empty_orbital": {"eV": 6.61, "percent_on_the_guest": 20}}, "-2": {"nearest_atoms_Å": {"N": [1.97, 1.98, 2.54], "Al": [2.62]}, "guest_off_its_site_Å": 0.51, "largest_move_of_a_host_atom_Å": 0.73, "the_cell's_moment_μB": 0, "highest_filled_orbital": {"eV": 3.15, "percent_on_the_guest": 41}, "lowest_empty_orbital": {"eV": 6.72, "percent_on_the_guest": 20}}}}}, "structure": {"host": {"relaxed_in": "r²SCAN", "relaxed_by": "our DFT code", "cell": {"a": 10.019, "b": 6.231, "c": 7.364, "beta": 132.87}, "sites": [["Ga", "2a", 0, 0, 0], ["Al", "2a", 0.0854, 0, 0.6667], ["Al", "2a", 0.5012, 0, 0.0005], ["Al", "2a", 0.5827, 0, 0.666], ["Al", "4b", 0.2511, 0.2502, 0.5008], ["Al", "4b", 0.3348, 0.2494, 0.1681], ["N", "2a", 0.3109, 0, 0.0007], ["N", "2a", 0.3929, 0, 0.6667], ["N", "2a", 0.8052, 0, 1], ["N", "2a", 0.8928, 0, 0.6602], ["N", "4b", 0.0613, 0.2506, 0.5008], ["N", "4b", 0.1471, 0.2548, 0.1709]], "starting_structure": "an ordered model of a disordered alloy, made by putting other elements into a structure from the Materials Project or the Crystallography Open Database and relaxing it with the learned potential PET-OMat"}, "defect_in_r²SCAN": {"supercell_vectors_Å": [[-5.009, -6.231, -5.396], [5.009, -6.231, 5.396], [-5.01, -6.231, 5.398]], "the_16_nearest_atoms_from_the_guest_by_charge_Å": {"+2": [["N", 0.59, 1.49, 0.86], ["N", 0.59, -1.49, 0.86], ["N", 0.59, 0.0, -1.72], ["N", -1.83, 0.0, 0.0], ["Al", -2.5, -1.6, 0.93], ["Al", -2.5, 1.6, 0.93], ["N", 3.11, 0.0, 0.0], ["Al", -2.51, 0.0, -1.85], ["Al", 2.56, 1.55, 0.9], ["Al", 2.56, -1.55, 0.9], ["Al", 2.57, 0.0, -1.79], ["Al", -0.01, -1.6, -2.7], ["Al", -0.01, 1.6, -2.7], ["Al", -0.01, 1.54, 2.74], ["Al", -0.01, -1.54, 2.74], ["Al", -0.01, 3.15, -0.03]], "0": [["N", 0.74, 1.54, 0.91], ["N", 0.73, -1.54, 0.91], ["N", 0.75, 0.0, -1.78], ["N", -2.7, 0.0, 0.0], ["Al", 0.02, 3.09, 0.01], ["Al", 0.02, -3.09, 0.01], ["Al", 0.02, 1.55, -2.68], ["Al", 0.02, -1.55, -2.68], ["Al", 0.02, 1.55, 2.7], ["Al", 0.02, -1.55, 2.7], ["Al", -2.62, 1.57, 0.92], ["Al", -2.62, -1.58, 0.92], ["Al", -2.62, 0.0, -1.82], ["Al", 2.65, 1.54, 0.91], ["Al", 2.65, -1.54, 0.91], ["Al", 2.67, 0.0, -1.78]], "-1": [["N", 0.88, -1.32, 1.14], ["N", 0.88, 0.31, -1.72], ["N", 0.84, 2.0, 1.17], ["N", -2.55, 0.32, 0.17], ["Al", 0.11, -2.77, 0.16], ["Al", 0.11, -1.25, -2.5], ["Al", -2.5, -1.27, 1.09], ["Al", -2.51, 0.3, -1.66], ["Al", 0.14, 1.86, -2.51], ["Al", 0.14, -1.24, 2.88], ["Al", 2.76, -1.22, 1.09], ["Al", 2.77, 0.32, -1.6], ["Al", -2.48, 1.89, 1.1], ["N", 0.72, -2.81, -1.62], ["N", -1.81, -2.8, 0.19], ["N", -1.8, -1.24, -2.53]], "-2": [["N", 0.98, -1.22, 1.25], ["N", 0.99, 0.44, -1.69], ["N", -2.47, 0.42, 0.24], ["Al", 0.18, -2.58, 0.21], ["Al", 0.19, -1.13, -2.36], ["N", 1.01, 2.3, 1.35], ["Al", -2.41, -1.17, 1.16], ["Al", -2.42, 0.4, -1.59], ["Al", 0.23, 1.98, -2.41], ["Al", 0.24, -1.11, 2.96], ["N", -1.74, -1.13, -2.48], ["N", -1.75, -2.71, 0.27], ["N", 0.84, -2.71, -1.55], ["Al", 2.83, -1.09, 1.17], ["Al", 2.85, 0.44, -1.52], ["Al", -2.35, 1.99, 1.17]]}}}, "notes": {"on all the methods": ["Charges from +2 to −4 were calculated, in a supercell of 64 atoms whose images lie 9.6 Å apart. There, at one mean-value k-point, away from Γ, VASP relaxed 105 defect structures with PBEsol, and then, with r²SCAN, the best at each charge that the defect held. A relaxation stops, often at its first step in the second functional, once it is predicted to gain under 4 meV more in the first or 8 meV in the second (16 after its first step), and that gain is counted. One that runs out of steps may have up to 50 meV left. The size correction (after Kumagai and Oba) uses a static permittivity of 8.0 to 9.3 by axis. Of the structures in PBEsol, 56 began from random distortions, at charges of +2, +1, 0, −1, −2 and −3. Where PBEsol left other forms near the best there, the lowest few were relaxed in r²SCAN too. Last, 15 in PBEsol began from the best structure of a nearby charge. That stage found no clearly lower state that is counted. Since the first supercell's size can decide between close structures, one more of them, at a charge of −2, was relaxed in r²SCAN in a larger one too. No clearly lower state came of that.", "Only the nearest neighbours are listed, so longer bonds may be left out.", "Every value leaves out spin–orbit coupling, which in r²SCAN hardly changes the host's gap.", "The host was relaxed with its symmetry kept. On a coarser k-mesh that both codes took, VASP's gap with the supercell's PAW files differs from our DFT code's in HSE06 by −0.008 eV (−0.2%), and in DD-RSH-CAM by −0.045 eV (−0.7%). The conduction-band bottom is set by our DFT code's gap, so depths below it from VASP's cells would change by as much against VASP's own.", "DD-RSH-CAM's share of exact exchange comes from the electronic permittivity in r²SCAN, and wasn't made self-consistent. Fitted to the screening in the random-phase approximation on r²SCAN's bands, its inverse range is 1.44 Å⁻¹.", "The search can still miss a lower structure. In 91 settled defects of a random sample, twelve further random starting structures at each charge that they held lowered the least energy at some Fermi level by over 0.1 eV in 11, in r²SCAN's first supercell. The median of those falls was 0.4 eV (17% of the gap), and the largest 1.9 eV. Counting unstable charges too, 27 of 424 states fell by over 0.1 eV. This record's values include no such further random structures.", "To scale any error here, 0.1 eV is 1.9% of this crystal's gap in HSE06. The tests and other runs of ours that the methods' notes cite mostly used earlier builds of the programs."], "on r²SCAN": ["Aligned by the mean electrostatic potential, HSE06's valence-band top lies 0.63 eV below r²SCAN's, and its conduction-band bottom 0.11 eV above r²SCAN's, whose gap is 4.48 eV with the supercell's settings. Unless it is said below, a deep level stays put while those edges move, so its depth changes by that edge's shift.", "With r²SCAN, VASP also relaxed the states that are stable or nearly so in a larger supercell, of 128 atoms whose images lie 11.8 Å apart, and corrected them likewise. That changed their energies by −0.02 eV at +2, −0.03 eV at +1, +0.18 eV at 0, +0.14 eV at −1 and +0.22 eV at −2. The results include those changes, while the structures are the first cell's. Any other charge takes the change of the nearest one that was repeated. Counting from the valence-band top, the first cell alone gave (+2/0) at 3.15 eV; (0/−2) at 4.58 eV. A still larger cell might move (+2/0) by up to as much again, either way.", "The level (+2/0) takes more than one electron at once (negative U), and there the charge +1 lies 0.15 eV higher.", "At a charge of +2, it has 4 N at 1.82 Å, where Ga had 4 N at 1.94 Å. At a charge of 0, it has 3 N at 1.93 Å, where Ga had 4 N at 1.94 Å (of which 1 N is now 2.70 Å away), and one N atom has moved 0.7 Å away from the defect's site. At a charge of −1, with one unpaired electron and 77% of the atoms' spin on one As and one N, it has 2 N at 1.95 Å, where Ga had 4 N at 1.94 Å (of which 2 N are now 2.46 to 2.58 Å away), and lies 0.4 Å off the site, and one N atom has moved 0.7 Å away from the defect's site. At a charge of −2, it has 2 N at 2.01 Å, where Ga had 4 N at 1.94 Å (of which 2 N are now 2.52 to 2.85 Å away), and lies 0.5 Å off the site, and one N atom has moved 0.7 Å away from the defect's site.", "At a charge of −4 it or the atoms near it can rearrange, but the best such structure that was found misses being stable by 0.66 eV where it comes nearest: it has 2 N at 2.09 to 2.35 Å and 1 Al at 2.41 Å, where Ga had 4 N at 1.94 Å (of which 2 N are now 2.86 Å away), and lies 0.7 Å off the site, and one N atom has moved 0.8 Å away from the defect's site.", "These energies put the crystal 2 meV per atom above its competing phases of other formulas, which is within the functional's error, so it is taken as level with them, which narrows the chemical potentials' range or fixes them.", "At a charge of 0 the defect can capture a hole from the valence-band top, which frees 3.09 eV. The atoms then move, by 3.9 amu^½ Å in mass-weighted distance, and give 1.38 eV to phonons, so the emission peaks at 1.72 eV. That relaxation includes its change of +0.07 eV from the first supercell to the larger one in r²SCAN, since that cell changed the two charges' energies unequally. Of the first supercell's 1.31 eV, 0.25 eV is the correction for the cell's size, mostly for the ions' polarisation beyond it. The motion and its forces are only those within the cell. By the forces that set off that motion, the phonons' mean energy is 58 meV, and so the Huang–Rhys factor is 24. That makes the band 0.67 eV wide at half its height in the cold, and 0.74 eV at 300 K. The two states' parabolas cross 0.54 eV up, which is the classical barrier to capture without light. Any error in HSE06's gap passes into these energies. This capture is at the level (+1/0), 3.09 eV above the valence-band top and 2.14 eV below the conduction-band bottom. That isn't among the levels above, since the state at a charge of +1 misses being stable by 0.15 eV where it comes nearest. In that state, with one unpaired electron and 89% of the atoms' spin on one As and four N, it has 4 N at 1.98 Å, where Ga had 4 N at 1.94 Å. Stiff modes rule the phonons' mean energy, so the Huang–Rhys factor is a lower bound. In our tests of an earlier version of this method in GaN, emission peaks were 0.15 to 0.9 eV too low, or 4 to 26% of its gap.", "N₂ is taken as no richer than at 1000 K and 1 bar, and all else is at 0 K. With the Fermi level less than 0.67 eV above the valence-band top its energy is below zero, so it would form until it had pushed the Fermi level back.", "The size correction reaches 3.4 eV in the first supercell, so the energy at a charge of −3 and −4 is less sure. The charge −1 is stable by only 0.03 eV, which is within this method's error, so it may not be stable at all. HSE06 often makes so wide a gap too narrow, by a few tenths of an eV or, in the widest, by over 2 eV, so levels may lie further from one edge or both than is given, and one just inside the true gap may be missed. The edges' error also passes into the formation energies of charged states, and of those with a shallow or localised carrier.", "The chemical potentials rest on energies at 0 K in r²SCAN, by our DFT code, of the elements, the host and any competing phases, each relaxed within its symmetry and searched for lower magnetic states in small cells. Those phases were picked from lists of known and predicted crystals by earlier calculations and learned potentials' estimates, so one may have been missed. Unmeasured cells that seem to be only the host with a little of the guest weren't counted."], "on HSE06": ["Our DFT code then relaxed the perfect cell and seven of the defect's structures in HSE06, on the same lattice. The perfect cell's atoms moved by up to 0.01 Å, which gained 0.01 eV, and the defect's structures were given the same moves beforehand. The valence-band top and the gap of 5.23 eV are HSE06's by our DFT code for the crystal's own cell, whose atoms were relaxed likewise, but on a k-mesh and with its symmetry kept. That hardly changed the gap.", "At each structure's end our DFT code searched for a lower electronic state, with the net spin free. The atoms were held in that search, so it can miss a state that is lower only once they have moved. For the states that count it found none more than 0.03 eV lower.", "With r²SCAN, VASP also relaxed the states that are stable or nearly so in a larger supercell, of 128 atoms whose images lie 11.8 Å apart, and corrected them likewise. That changed their energies by −0.02 eV at +2, −0.03 eV at +1, +0.18 eV at 0, +0.14 eV at −1 and +0.22 eV at −2. HSE06 wasn't run in that cell, and its energies at those charges are given the same changes. A still larger cell might move a level by up to as much again, either way. Any other charge takes the change of the nearest one that was repeated.", "As the Fermi level rises through the gap, the defect's charge goes from +2 to 0, then −2. (+2/0) lies 3.24 eV above the valence-band top and 1.99 eV below the conduction-band bottom. It takes more than one electron at once (negative U), and there the charge +1 lies 0.34 eV higher. (0/−2) lies 4.53 eV above the valence-band top and 0.70 eV below the conduction-band bottom. It takes more than one electron at once, but there the charge −1 lies 0.06 eV higher, so near that a negative U isn't shown.", "Counting from the valence-band top, the study from r²SCAN's energies, in the same gap, has (+2/0) at 3.25 eV; (0/−1) at 4.57 eV; (−1/−2) at 4.63 eV.", "At a charge of +2, it has 4 N at 1.81 Å, where Ga had 4 N at 1.93 Å. At a charge of 0, it has 3 N at 1.91 Å, where Ga had 4 N at 1.93 Å (of which 1 N is now 2.71 Å away), and one N atom has moved 0.8 Å away from the defect's site. At a charge of −2, it has 2 N at 1.99 Å, where Ga had 4 N at 1.93 Å (of which 2 N are now 2.52 to 2.84 Å away), and lies 0.5 Å off the site, and one N atom has moved 0.7 Å away from the defect's site.", "At a charge of −4 it can rearrange, but the best such structure that was found misses being stable by 0.47 eV where it comes nearest: it has 2 N at 2.07 to 2.36 Å and 1 Al at 2.41 Å, where Ga had 4 N at 1.93 Å (of which 2 N are now 2.85 Å away), and lies 0.7 Å off the site, and one N atom has moved 0.8 Å away from the defect's site.", "The defect's own relaxation in HSE06 gained 0.00 eV at +2, 0.01 eV at +1, 0.02 eV at 0, 0.02 eV at −1, 0.02 eV at −2, 0.03 eV at −3 and 0.01 eV at −4.", "The following capture's numbers are only for information, and aren't settled, since one of its two states isn't counted as stable. At a charge of 0 the defect can capture a hole from the valence-band top, which frees 2.91 eV. The atoms then move, by 4.0 amu^½ Å in mass-weighted distance, and give 1.37 eV to phonons, so the emission peaks at 1.54 eV. That relaxation includes its change of +0.07 eV from the first supercell to the larger one in r²SCAN, since that cell changed the two charges' energies unequally. Of the first supercell's 1.30 eV, 0.25 eV is the correction for the cell's size, mostly for the ions' polarisation beyond it. The motion and its forces are only those within the cell. By the forces that set off that motion, the phonons' mean energy is 60 meV, and so the Huang–Rhys factor is 23. That makes the band 0.67 eV wide at half its height in the cold, and 0.74 eV at 300 K. The two states' parabolas cross 0.43 eV up, which is the classical barrier to capture without light. Any error in HSE06's gap passes into these energies. This capture is at the level (+1/0), 2.91 eV above the valence-band top and 2.32 eV below the conduction-band bottom. That isn't among the levels above, since the state at a charge of +1 misses being stable by 0.34 eV where it comes nearest. In that state, with one unpaired electron and 77% of the atoms' spin on one As and four N, it has 4 N at 1.96 Å, where Ga had 4 N at 1.93 Å.", "HSE06 often makes so wide a gap too narrow, by a few tenths of an eV or, in the widest, by over 2 eV, so levels may lie further from one edge or both than is given, and one just inside the true gap may be missed."], "on DD-RSH-CAM": ["Our DFT code then relaxed the perfect cell and seven of the defect's structures in DD-RSH-CAM, on the same lattice. The perfect cell's atoms moved by up to 0.01 Å, which gained 0.00 eV, and the defect's structures were given the same moves beforehand. The valence-band top and the gap of 5.99 eV are DD-RSH-CAM's by our DFT code for the crystal's own cell, whose atoms were relaxed likewise, but on a k-mesh and with its symmetry kept. That hardly changed the gap. DD-RSH-CAM's share of exact exchange falls from 100% at short range to 23% at long range, which is the inverse of the crystal's electronic permittivity, and is half way between at 0.3 Å.", "At each structure's end our DFT code searched for a lower electronic state, with the net spin free. The atoms were held in that search, so it can miss a state that is lower only once they have moved. For the states that count it found none more than 0.03 eV lower.", "With r²SCAN, VASP also relaxed the states that are stable or nearly so in a larger supercell, of 128 atoms whose images lie 11.8 Å apart, and corrected them likewise. That changed their energies by −0.02 eV at +2, −0.03 eV at +1, +0.18 eV at 0, +0.14 eV at −1 and +0.22 eV at −2. DD-RSH-CAM wasn't run in that cell, and its energies at those charges are given the same changes. A still larger cell might move a level by up to as much again, either way. Any other charge takes the change of the nearest one that was repeated.", "As the Fermi level rises through the gap, the defect's charge goes from +2 to 0, then −2. (+2/0) lies 3.90 eV above the valence-band top and 2.09 eV below the conduction-band bottom. It takes more than one electron at once (negative U), and there the charge +1 lies 0.43 eV higher. (0/−2) lies 5.14 eV above the valence-band top and 0.85 eV below the conduction-band bottom. It takes more than one electron at once, but there the charge −1 lies 0.07 eV higher, so near that a negative U isn't shown.", "Counting from the valence-band top, the study from r²SCAN's energies, in HSE06's gap of 5.2 eV, has (+2/0) at 3.25 eV; (0/−1) at 4.57 eV; (−1/−2) at 4.63 eV. That puts (+2/0) 1.98 eV, (0/−1) 0.66 eV and (−1/−2) 0.60 eV below HSE06's conduction-band bottom.", "At a charge of +2, it has 4 N at 1.81 Å, where Ga had 4 N at 1.94 Å. At a charge of 0, it has 3 N at 1.90 Å, where Ga had 4 N at 1.94 Å (of which 1 N is now 2.74 Å away), and one N atom has moved 0.8 Å away from the defect's site. At a charge of −2, it has 2 N at 1.97 Å, where Ga had 4 N at 1.94 Å (of which 2 N are now 2.54 to 2.85 Å away), and lies 0.5 Å off the site, and one N atom has moved 0.7 Å away from the defect's site.", "At a charge of −4 it can rearrange, but the best such structure that was found misses being stable by 0.12 eV where it comes nearest: it has 2 N at 2.06 to 2.37 Å and 1 Al at 2.41 Å, where Ga had 4 N at 1.94 Å (of which 2 N are now 2.86 Å away), and lies 0.7 Å off the site, and one N atom has moved 0.8 Å away from the defect's site.", "The defect's own relaxation in DD-RSH-CAM gained 0.01 eV at +2, 0.02 eV at +1, 0.04 eV at 0, 0.03 eV at −1, 0.03 eV at −2, 0.03 eV at −3 and 0.02 eV at −4.", "The following capture's numbers are only for information, and aren't settled, since one of its two states isn't counted as stable. At a charge of 0 the defect can capture a hole from the valence-band top, which frees 3.46 eV. The atoms then move, by 4.1 amu^½ Å in mass-weighted distance, and give 1.35 eV to phonons, so the emission peaks at 2.12 eV. That relaxation includes its change of +0.07 eV from the first supercell to the larger one in r²SCAN, since that cell changed the two charges' energies unequally. Of the first supercell's 1.28 eV, 0.26 eV is the correction for the cell's size, mostly for the ions' polarisation beyond it. The motion and its forces are only those within the cell. By the forces that set off that motion, the phonons' mean energy is 63 meV, and so the Huang–Rhys factor is 21. That makes the band 0.69 eV wide at half its height in the cold, and 0.75 eV at 300 K. The two states' parabolas cross 0.83 eV up, which is the classical barrier to capture without light. Any error in DD-RSH-CAM's gap passes into these energies. This capture is at the level (+1/0), 3.46 eV above the valence-band top and 2.52 eV below the conduction-band bottom. That isn't among the levels above, since the state at a charge of +1 misses being stable by 0.43 eV where it comes nearest. In that state, with one unpaired electron and 78% of the atoms' spin on four N and one As, it has 4 N at 1.96 Å, where Ga had 4 N at 1.94 Å."]}, "run_times": ["HSE06 single point, with a search for lower states, in our DFT code, 2 runs (64 atoms): 99 to 208 s each on 8 vCPUs (AMD EPYC, Intel Xeon).", "HSE06 relaxation, with a search for lower states, in our DFT code, 8 runs (64 atoms): 53 to 644 s each on 8 vCPUs (AMD EPYC, Intel Xeon).", "HSE06 band edges of the host in our DFT code (16 atoms): 16 s on 16 vCPUs (AMD EPYC).", "HSE06 relaxation of the host's own cell in our DFT code (16 atoms): 155 s on 8 vCPUs (Intel Xeon).", "HSE06 band edges of the host in our DFT code (16 atoms): 84 s on 8 vCPUs (Intel Xeon).", "DD-RSH-CAM single point, with a search for lower states, in our DFT code, 2 runs (64 atoms): 124 to 179 s each on 8 vCPUs (AMD EPYC).", "DD-RSH-CAM relaxation, with a search for lower states, in our DFT code, 8 runs (64 atoms): 70 to 502 s each on 8 vCPUs (AMD EPYC, Intel Xeon).", "DD-RSH-CAM band edges of the host in our DFT code (16 atoms): 28 s on 16 vCPUs (AMD EPYC).", "DD-RSH-CAM relaxation of the host's own cell in our DFT code (16 atoms): 94 s on 8 vCPUs (AMD EPYC).", "DD-RSH-CAM band edges of the host in our DFT code (16 atoms): 79 s on 8 vCPUs (AMD EPYC).", "HSE06 single point of a reference in our DFT code, 2 runs (2 to 4 atoms): 38 to 65 s each on 8 vCPUs (AMD EPYC).", "r²SCAN single point, with a search for lower states, in our DFT code, 5 runs (64 atoms): 20 to 129 s each on 8 vCPUs (AMD EPYC, Intel Xeon).", "r²SCAN single point of a reference in our DFT code, 2 runs (2 to 4 atoms): 4 to 7 s each on 8 vCPUs (AMD EPYC).", "G₀W₀ of the host in our DFT code (16 atoms): 24 s on 16 vCPUs (AMD EPYC).", "G₀W₀ of a doped supercell in our DFT code, 3 runs (64 atoms): 52 to 79 s each on 16 vCPUs (AMD EPYC, Intel Xeon)."]}